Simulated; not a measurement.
{"formula": "CaLa2PtO6", "space_group": "P2_1/c", "property": "band gap", "method": {"name": "HSE06, without phonons or spin–orbit coupling, but for the values that name the coupling", "program": "dft", "known_error": "We have no test on such crystals, and in our tests on nine compounds of Pd, Pt or Ir without moments, none an oxide, fluoride or chloride, HSE06 missed the measured gap by 0.3 eV on average, either way."}, "notes": ["If this gap lies between the filled and the empty d levels of Pt, excitations within that shell can absorb light far below it.", "The change that spin–orbit coupling makes to the gap is from HSE06 made self-consistent with it.", "Coordinates of k are in the reciprocal axes of the conventional cell."], "values": {"band_gap_eV": 4.07, "gap_type": "direct", "valence_top_at": "zone-boundary point k = (0.5, 0.5, −0.5)", "conduction_bottom_at": "zone-boundary point k = (0.5, 0.5, −0.5)", "least_direct_gap_eV": 4.07, "band_gap_with_spin_orbit_eV": 3.98, "least_direct_gap_with_spin_orbit_eV": 3.98}, "structure": {"cell": {"a": 5.689, "b": 5.939, "c": 9.909, "beta": 124.52}, "sites": [["Ca", "2a", 0, 0, 0], ["La", "4e", 0.266, 0.0572, 0.7491], ["Pt", "2d", 0.5, 0, 0.5], ["O", "4e", 0.1575, 0.0417, 0.2663], ["O", "4e", 0.2646, 0.6872, 0.0532], ["O", "4e", 0.3801, 0.2154, 0.0605]], "relaxed_in": "r²SCAN", "starting_structure": "a calculated one from the Alexandria database"}, "ground_state": {"method": "r²SCAN", "program": "dft", "energy_above_hull_meV_per_atom": 0, "band_gap_eV": 2.75, "band_gap_with_spin_orbit_eV": 2.65, "magnetic_order": "none"}, "run_times": {"this_property": ["HSE06 single point with band energies, 2 runs (20 atoms): 18 s (18 k-points, bands at 1 k-point) and 37 s (36 k-points, bands at 7 k-points) on 16 vCPUs (AMD EPYC).", "HSE06+SOC single point with band energies (20 atoms, 18 k-points, bands at 1 k-point): 1.8 min on 32 vCPUs (AMD EPYC).", "Together these used 71 vCPU-minutes."]}}